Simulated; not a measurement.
{"formula": "Bi2S6O21", "space_group": "P-1", "property": "Seebeck coefficient against doping and temperature", "of": {"carriers": "electrons"}, "method": {"name": "Boltzmann equation at a constant relaxation time, on HSE06's bands with spin–orbit coupling, as our own script fitted them to its levels and r²SCAN's", "program": "The DFT code and BoltzTraP2 26.3.1", "known_error": "In our only tests with gaps over 1 eV in r²SCAN, on three oxides and TiCoSb, whose gaps reach 2.2 eV, it fell short of all 14 measured coefficients, typically by a third. Our checks add no k-points between the lines that a note describes, so a value can occasionally be off by several times what they show, above all where many bands cross near an edge, as in a supercell."}, "notes": ["Each mass is that of one parabolic band with as many electrons and the same conductivity or Seebeck coefficient.", "While one sign of carrier conducts, the coefficient depends on how the relaxation time changes with energy, and not on its length. The second set of values has scattering in proportion to the density of states, which in doped crystals missed measurements by more, nearly always falling short, and sometimes had the wrong sign.", "The highest power factor is sought among the dopings of 10¹⁷ to 10²¹ per cm³ that give the coefficient the carriers' own sign, and leave the Fermi level within 0.5 eV of the gap.", "Doping only moves the Fermi level in the static crystal's bands, which is crude at 10²¹ per cm³. Phonon drag and polarons are left out, and whether the crystal can be so doped or so heated isn't calculated.", "The remaining notes are on the crystal's structure and ground state.", "With spin–orbit coupling a gap in r²SCAN is usually too narrow, so it needn't be nearer the real one than the gap without."], "caution": "Some of these results are doubtful; see the notes after them.", "values": {"net_doping_per_cm3": [1e+18, 1e+19, 1e+20, 1e+21], "seebeck_coefficient_microvolt_per_K": {"300 K": [-701, -503, -303, -93], "600 K": [-726, -528, -328, -118], "900 K": [-740, -542, -342, -134]}, "seebeck_coefficient_with_scattering_by_density_of_states_microvolt_per_K": {"300 K": [-711, -512, -313, -102], "600 K": [-731, -532, -332, -121], "900 K": [-744, -546, -346, -138]}, "seebeck_coefficient_by_axis_microvolt_per_K": {"best conducting": {"300 K": [-705, -506, -306, -94], "600 K": [-727, -528, -329, -118], "900 K": [-738, -540, -340, -131]}, "second": {"300 K": [-684, -486, -286, -82], "600 K": [-721, -523, -324, -118], "900 K": [-748, -550, -351, -150]}, "third": {"300 K": [-689, -491, -292, -101], "600 K": [-734, -536, -337, -133], "900 K": [-752, -553, -354, -149]}}, "conductivity_over_relaxation_time_1e18_per_ohm_m_s": {"300 K": [0.003, 0.03, 0.3, 2.4], "600 K": [0.002, 0.02, 0.19, 1.6], "900 K": [0.0014, 0.014, 0.14, 1.2]}, "conductivity_over_relaxation_time_by_axis_1e18_per_ohm_m_s": {"best conducting": {"300 K": [0.0076, 0.076, 0.75, 6.1], "600 K": [0.005, 0.05, 0.49, 4.0], "900 K": [0.0036, 0.036, 0.35, 2.9]}, "second": {"300 K": [0.0013, 0.013, 0.12, 0.87], "600 K": [0.00075, 0.0075, 0.073, 0.58], "900 K": [0.00054, 0.0054, 0.053, 0.44]}, "third": {"300 K": [0.00026, 0.0025, 0.025, 0.18], "600 K": [0.00016, 0.0016, 0.016, 0.14], "900 K": [0.00012, 0.0012, 0.012, 0.11]}}, "fermi_level_above_the_conduction_band_bottom_eV": {"300 K": [-0.17, -0.11, -0.05, 0.03], "600 K": [-0.38, -0.26, -0.14, 0.0], "900 K": [-0.59, -0.41, -0.23, -0.03]}, "conductivity_mass_in_electron_masses": {"300 K": [9.3, 9.3, 9.5, 12], "600 K": [14, 14, 15, 18], "900 K": [20, 20, 20, 24]}, "seebeck_mass_in_electron_masses": {"300 K": [5.0, 5.0, 4.9, 3.3], "600 K": [3.0, 3.0, 3.0, 2.2], "900 K": [2.3, 2.2, 2.2, 1.7]}, "highest_power_factor_over_relaxation_time_1e10_W_per_m_K2_s": {"300 K": 3.6, "600 K": 3.0, "900 K": 2.5}, "doping_at_that_power_factor_per_cm3": {"300 K": 3e+20, "600 K": 4e+20, "900 K": 5e+20}, "seebeck_coefficient_at_that_power_factor_microvolt_per_K": {"300 K": -198, "600 K": -202, "900 K": -202}, "gap_of_these_bands_eV": 4.76}, "structure": {"cell": {"a": 6.623, "b": 10.239, "c": 11.66, "alpha": 90.78, "beta": 96.42, "gamma": 94.46}, "sites": [["Bi", "2i", 0.0821, 0.0927, 0.2639], ["Bi", "2i", 0.3326, 0.4138, 0.7196], ["S", "2i", 0.0812, 0.8112, 0.4512], ["S", "2i", 0.1413, 0.445, 0.2375], ["S", "2i", 0.172, 0.1672, 0.9297], ["S", "2i", 0.2023, 0.6686, 0.9063], ["S", "2i", 0.4268, 0.0694, 0.7733], ["S", "2i", 0.4586, 0.7022, 0.5398], ["O", "2i", 0.0028, 0.9106, 0.1304], ["O", "2i", 0.0054, 0.5087, 0.6904], ["O", "2i", 0.0236, 0.422, 0.1108], ["O", "2i", 0.0314, 0.8035, 0.569], ["O", "2i", 0.0747, 0.2476, 0.6344], ["O", "2i", 0.16, 0.9409, 0.42], ["O", "2i", 0.1761, 0.7761, 0.8259], ["O", "2i", 0.1834, 0.1666, 0.0529], ["O", "2i", 0.206, 0.2969, 0.8826], ["O", "2i", 0.2148, 0.3203, 0.2734], ["O", "2i", 0.2256, 0.703, 0.0254], ["O", "2i", 0.2433, 0.0081, 0.707], ["O", "2i", 0.2609, 0.7162, 0.442], ["O", "2i", 0.306, 0.5423, 0.2217], ["O", "2i", 0.3455, 0.5789, 0.8708], ["O", "2i", 0.3702, 0.0881, 0.9049], ["O", "2i", 0.3736, 0.6258, 0.6294], ["O", "2i", 0.4087, 0.0141, 0.2096], ["O", "2i", 0.4178, 0.3733, 0.5282], ["O", "2i", 0.4577, 0.1683, 0.426], ["O", "2i", 0.4846, 0.1992, 0.7338]], "relaxed_in": "r²SCAN", "starting_structure": "a calculated one from the Materials Project"}, "ground_state": {"method": "r²SCAN", "program": "dft", "energy_above_hull_meV_per_atom": 0, "magnetic_order": "none"}, "notes_on_the_results": {"notes": ["The electrons are so heavy that they may hop rather than move in bands, which the calculation assumes.", "The bands are r²SCAN's, corrected by a fit to HSE06's own levels at 34 k-points. Near the edges the fit misses a point that is left out of it by about 4 meV, on average.", "The bands have a gap of 4.76 eV, against a gap of 3.77 eV in r²SCAN with spin–orbit coupling.", "Within 0.3 eV of their bottom, the conduction bands have minima at the zone-boundary point k = (0, 0, 0.5) (one valley), at the zone-boundary point k = (0.5, 0, −0.5) (one valley, 0.06 eV higher), at a point near k = (0.28, 0.22, 0.17) (2 valleys, 0.29 eV higher) and at a point near k = (0.3, −0.25, 0.17) (2 valleys, 0.30 eV higher). Here k is in the reciprocal axes of the conventional cell. Valleys with a barrier of under 15 meV between them count as one. Where two bands cross, the interpolation can make the crossing look like a valley.", "The sums count the calculated bands' states within 1.2 eV of the band edges, with BoltzTraP2's limit on the Fermi function's argument (fd._FD_XMAX) set to 60. For the second set, our script finds the mean squared velocity at each energy in bins of 0.005 meV, on up to eight randomly shifted k-meshes.", "BoltzTraP2 interpolated the bands from 158 k-points that symmetry leaves distinct, and misses further points near the edges by about 3 meV. The crystal's lattice planes lie up to 11.6 Å apart, so each k-point near a band edge was put on a line of 12 across the zone, at right angles to those planes. As a check, the sums were repeated with lines of half as many, and with a Fourier series that is smoother from one line to the next, each time with other random shifts. That changes the given tables of Seebeck coefficients and conductivities by 3% or less, with a coefficient's size taken as at least 86 μV/K and at most 500.", "The values without an axis are for grains of all orientations side by side. In so low a symmetry the axes are the conductivity's principal ones, which are found anew at each doping and temperature. It can conduct under 5% as well along the third as it does at best, so the coefficient there is of little use.", "The remaining notes are on the crystal's structure and ground state.", "The ground state's band edges weren't searched for again with spin–orbit coupling, so its gap with that may be too wide.", "Without spin–orbit coupling, a wide gap in r²SCAN of an oxide of Bi is typically within about 10% of the measured edge of absorption."]}, "run_times": {"this_property": ["r²SCAN+SOC single point with band energies, 5 runs (58 atoms, 16 k-points): from 54 s (bands at 4 k-points) to 4.7 min (bands at 31 k-points) on 16 vCPUs, summing to 12 min.", "Gaussian-process model of a hybrid's correction to the bands, 3 runs: 2 s each on 4 vCPUs (AMD EPYC), summing to 6 s.", "HSE06+SOC single point with band energies, 5 runs (58 atoms, 6 k-points, bands at 6 k-points, light settings): 5.7 to 6.0 min each on 32 vCPUs (Intel Xeon), summing to 29 min.", "r²SCAN+SOC single point with band energies, 3 runs (58 atoms, 16 k-points, bands at 42 k-points): 4.9 to 6.7 min each on 16 vCPUs (Intel Xeon), summing to 17 min.", "BoltzTraP2, band interpolation and Boltzmann transport, 3 runs (58 atoms, 27 bands): from 17 s to 22 s (both of those: 158 irreducible k-points) on 4 vCPUs (AMD EPYC), summing to 60 s.", "BoltzTraP2, band interpolation and search for valleys (58 atoms, 27 bands, 38 irreducible k-points): 4 s on 4 vCPUs (AMD EPYC).", "Together these used 24 vCPU-hours."]}}